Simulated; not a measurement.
{"formula": "BaCoF5", "space_group": "C2/m", "property": "refractive index and optical absorption", "method": {"name": "r²SCAN+U by independent particles, moved to HSE06's gap, without excitons, local fields, phonons or spin–orbit coupling", "program": "dft", "known_error": "We have no test on magnets, and in our tests on 54 other crystals with direct gaps over 1.2 eV, it missed the refractive index measured below the gap by 3% on average."}, "notes": ["In a magnet one shift for all transitions is crude, and those within an ion's own shell, which colour many such crystals, are missing.", "The onsets share the error of HSE06's gap. In our tests on 44 magnetic insulators of 3d metals, HSE06 missed the measured gap, mostly an edge of absorption, by 0.7 eV on average, and was usually too wide.", "The remaining notes are on the crystal's structure and ground state.", "In our tests on five chlorides and bromides, the gap in r²SCAN with a U was up to 1.5 eV too narrow. We have tested no fluoride, whose gap may be several eV too narrow.", "r²SCAN+U can choose the wrong magnetic order, or give one to a crystal that really has none.", "With a U, an order of the d orbitals can distort a crystal far more than it really does."], "caution": "The crystal's structure or ground state is in some doubt; see the notes after the results.", "values": {"refractive_index_at_long_wavelengths": 1.62, "electronic_permittivity": 2.63, "refractive_index_at_589_nm": 1.64, "refractive_index_at_589_nm_by_polarisation": {"at 50° from a": 1.6, "along b": 1.61, "at 30° from c": 1.72}, "birefringence_at_long_wavelengths": 0.103, "birefringence_at_589_nm": 0.116, "abbe_number": 36, "onset_of_direct_absorption_at_1_per_μm_eV": 4.79, "onset_above_band_gap_eV": 0.73, "onset_of_direct_absorption_at_10_per_μm_eV": 5.0, "direct_absorption_at_589_nm_per_μm": 0, "efficiency_of_an_ideal_solar_cell_0.5_μm_thick_by_direct_absorption_percent": 0.0}, "structure": {"cell": {"a": 8.624, "b": 4.048, "c": 5.867, "beta": 109.99}, "sites": [["Ba", "2a", 0, 0, 0], ["Co", "2d", 0, 0.5, 0.5], ["F", "2c", 0, 0, 0.5], ["F", "4i", 0.3388, 0, 0.1737], ["F", "4i", 0.3549, 0, 0.666]], "relaxed_in": "r²SCAN+U (U = 2.3 eV on Co)", "starting_structure": "a calculated one from the Alexandria database"}, "ground_state": {"method": "r²SCAN+U", "program": "dft", "energy_above_hull_meV_per_atom": 36, "magnetic_order": "antiferromagnetic"}, "notes_on_the_results": {"notes": ["Every transition is moved up by 1.63 eV, which makes the least direct gap 4.06 eV, as in HSE06. That is also its band gap.", "The transition across r²SCAN+U's least direct gap is forbidden or nearly so: its Kane energy 2|p|²/m is under 0.01 eV. No transition at that point up to 3.0 eV higher has a mean Kane energy of 1 eV.", "Direct absorption that is under 1 per μm, but can still matter in a thick piece, begins at the least direct gap of 4.06 eV.", "Some polarisation reaches 1 per μm at 4.62 eV, and at 4.93 eV all of them do, a spread of 0.31 eV. The first polarisation lies at 9° from a and the last along b, 89° apart. In between, the strongest absorption falls back to 0.70 per μm, at 4.74 eV.", "Up to 11 eV, the mean ε₂, smoothed by 0.1 eV, has peaks of 2.0 at 5.9 eV, 1.5 at 6.9 eV, 1.7 at 7.8 eV and 0.55 at 8.9 eV.", "The remaining notes are on the crystal's structure and ground state.", "The crystal's relaxation began in space group C2/c with 14 atoms in the primitive cell, and ended within 0.03 Å of the higher symmetry of space group C2/m.", "The crystal lies 36 meV per atom above another structure of this formula, one built by analogy with a form of BaMnF₅, in space group P2_12_12_1."]}, "run_times": {"this_property": ["HSE06 single point with band energies (14 atoms, 45 k-points, bands at 8 k-points, spin-polarised): 37 s on 16 vCPUs (AMD EPYC).", "r²SCAN+U single point with independent-particle optics (14 atoms, 240 k-points, 124 bands, k·p interpolation between the k-points, spin-polarised): 82 s on 16 vCPUs (AMD EPYC).", "r²SCAN+U single point with independent-particle optics (14 atoms, 240 k-points, 1 k-point for the optics, 41 empty bands, spin-polarised): 48 s on 16 vCPUs (AMD EPYC).", "Together these used 45 vCPU-minutes."]}}